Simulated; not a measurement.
{"formula": "Na4YNp3Se8", "space_group": "R-3m", "property": "magnetic ground state among collinear orders", "method": {"name": "r²SCAN+rVV10", "program": "dft", "known_error": "On compounds of Ce, Yb and the actinides in our tests, it told rightly whether a magnet has a net moment or is an antiferromagnet in 29 of 41, and gave moments to 30 of 43 that have no magnetic order."}, "notes": ["The moments are spins alone, and a site's is that within a sphere whose radius is about 0.4 of its atom's shortest bond.", "A label such as Se1 counts that element's sites, in the structure's order.", "A partly filled 5f shell has several states in r²SCAN, and a calculation can end in one that is up to 0.1 eV per atom above the lowest, with another gap and another ranking of the magnetic orders.", "The moments on neptunium are the spins alone, without the orbital moment, which opposes the spin and is usually as large or larger. The real moments on neptunium, and their order, may be quite different, or they may vanish.", "r²SCAN puts the filled 5f levels of neptunium too high and the empty ones too low, so the real gap may be much wider than r²SCAN's."], "caution": "Some of these results are doubtful; see the notes after them.", "values": {"magnetic_order": "ferromagnetic", "kind_of_order_is_decided_in_this_method": false, "net_moment_μB_per_formula_unit": 12.0, "magnetisation_T": 0.33, "site_moments_μB": {"Np": 3.73, "Se1": -0.05}}, "structure": {"cell": {"a": 8.428, "c": 20.504}, "sites": [["Na", "3a", 0, 0, 0], ["Na", "9e", 0.5, 0, 0], ["Y", "3b", 0, 0, 0.5], ["Np", "9d", 0.5, 0, 0.5], ["Se", "6c", 0, 0, 0.246], ["Se", "18h", 0.1635, 0.8365, 0.5788]], "relaxed_in": "r²SCAN+rVV10", "starting_structure": "a calculated one from the Alexandria database"}, "ground_state": {"method": "r²SCAN+rVV10", "program": "dft", "energy_above_hull_meV_per_atom": 1}, "notes_on_the_results": {"notes": ["By their coarse meshes of k-points, the list's energies can be several meV off.", "The magnetic order is undecided, since the lowest states are too close to rank with confidence. One of them has opposed spins and no net moment, and the values are for another.", "This is the lowest state found from six collinear starts. The list's distances and energies, per Np, are from rougher runs with fewer k-points, on the structure relaxed from parallel spins. With the two compared states relaxed and with the full k-points, the best other state lies 0.1 meV per Np higher. The gap depends on the order: in r²SCAN+rVV10 and on the same k-points, another state, with opposed spins and no net moment, has a gap that is 0.15 eV wider. The list leaves out further states, from +12.9 up.", "Its bands and formation energy have no values with spin–orbit coupling, since the further runs for that didn't find the crystal's gap again, even without the coupling.", "The sizes of their spin moments in μB with the coupling, and in brackets without it, are: Np 3.59 (3.73), net 11.63 (12.00) per formula unit."]}}